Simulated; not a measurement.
{"subject": "AlAs with Se on 6.25% of the As sites (1.4×10²¹ cm⁻³)", "series": ["Dopants on 6.25% of the As sites of AlAs (1.4×10²¹ cm⁻³)", "Se on As in AlAs"], "host": {"name": "AlAs", "space_group": "F-43m", "conventional_vectors_ang": {"a": [5.679, 0.0, 0.0], "b": [0.0, 0.0, 5.679], "c": [0.0, -5.679, 0.0]}, "about": "Its lattice was relaxed beforehand in our DFT code, with r²SCAN.", "conduction_edge_at": "X", "valence_edge_at": "Γ"}, "cell": {"about": "One neutral dopant in a periodic cell with the undoped lattice, so the dopants form an ordered array, all of them substitutional, with no pairs, clusters or compensating defects. It doesn't show whether so much can be dissolved, or how much of it would be active in a real sample. In particular, one neutral dopant can't form a negative DX centre by taking another's electron.", "formula": "Al16As15Se", "nearest_dopants_apart_ang": 9.8, "vectors_ang": [[-5.679, 5.679, 5.679], [5.679, -5.679, 5.679], [5.679, 5.679, -5.679]]}, "structure": {"method": "r²SCAN in VASP 6.6.1 (our patched build), on a k-mesh of 3×3×3, through Γ, with our own optimiser. PBEsol first relaxed 6 starts with no symmetry in a cell of 64 atoms: the dopant on its site, with its neighbours moved out or in, with a bond broken in either of two ways, and shaken. r²SCAN then relaxed the lowest few there, each with the symmetry that it nearly had, and the best once more with no symmetry and a bond stretched. The lowest, and up to three others that might be lower at this concentration, were then relaxed in this cell. A form with less symmetry is taken only if it's lower by about 0.03 eV. In r²SCAN, a dopant whose valence differs from the replaced atom's began with a moment, and unless one is given lost it, or was lower without it. A hybrid's own relaxation, which wasn't run, might trap a carrier that this leaves free. On a k-mesh of 6×6×6, shifted off Γ, the best form's forces were large, so it was relaxed again there.", "site": "As site, beside 4 Al", "point_group": "-43m", "keeps_the_site's_symmetry": true, "dopant's_move_ang": 0.0, "bonds_ang": ["Al 2.555", "Al 2.555", "Al 2.555", "Al 2.555"], "the_replaced_atom's_bonds_ang": ["Al 2.459", "Al 2.459", "Al 2.459", "Al 2.459"], "atoms_near_the_dopant_ang": ["Se 0.000 0.000 0.000", "Al -1.475 1.475 1.475", "Al -1.475 -1.475 -1.475", "Al 1.475 1.475 -1.475", "Al 1.475 -1.475 1.475", "As -0.012 -2.840 2.840", "As -0.012 2.840 -2.840", "As -2.840 -0.012 2.840", "As 2.840 2.840 0.012", "As 2.840 0.012 2.840", "As -2.840 2.840 -0.012", "As 0.012 2.840 2.840", "As 0.012 -2.840 -2.840", "As 2.840 -0.012 -2.840", "As 2.840 -2.840 -0.012", "As -2.840 0.012 -2.840", "As -2.840 -2.840 0.012"]}, "lattice_strain": {"method": "r²SCAN in VASP 6.6.1 (our patched build): the doped cell's stress, less the undoped cell's and corrected for the plane waves' cutoff and the forces left on its atoms, over the host's stiffness. This is the strain that would free the cell, to first order, averaged over the dopant's orientations. It includes the free carriers' own effect. The bands below are at the undoped lattice, and the gap's further change is the undoped host's under this strain, in r²SCAN.", "known_error": "Against measured lattices, for 17 dopants in Si, Ge, diamond, GaAs, GaSb and two oxides, the median error in the strain over the dopants' density was 0.25 Å³, or 9%, with every sign right, which passed our check. In those oxides, Nb's in SrTiO₃ was 1% too large, and Sn's in In₂O₃ 37% too small. It has no layered host.", "mean_linear_strain_percent": -0.072, "linear_strain_over_the_dopants'_density_ang3": -0.53, "gap's_further_change_eV": -0.003}, "bands": {"method": "Each method is a self-consistent run in VASP 6.6.1 (our patched build) on the structure above, with a Gaussian smearing of 0.08 eV and no spin–orbit coupling. Our own script unfolds its orbitals by projecting them on the host's Bloch states. A doped cell's band edge is where most of the weight of the host's edge state has gone, so the dopant's own states may lie in the gap beyond it. Where the dopant splits degenerate states, an edge or valley is the mean of those that fold onto one k-point of the cell. Changes are from the same cell with no dopant, and an edge's own shift is against the mean potential at the cores of the host's atoms beyond the dopant's neighbours. A share on an atom is that of the weight within all the atoms' spheres. Carriers count as free where over half of their orbital (or 35%, if that gives a whole number of them) lies on the host's few states nearest the edge, or nearly all on its nearest dozen, and the edge itself holds some. Two filled orbitals that share one such state evenly count as one. The plane waves reach 330 eV, with the PAW files Al_GW, As_GW and Se_GW. The undoped host's Fermi surface for that many carriers comes from fine k-meshes of its primitive cell, in the same method, at 0 K, and gives the rigid bands' values. The unfolded band's shift and slope at 2 pairs of k-points then give the values with the dopant, and those with the same carriers in a uniform background in its place. Those points lie away from the array's Bragg planes, on HSE06's surface for the nearest of 0.5, 1, 2 or 3 carriers in the cell. An ordered array also slows an orbital just by mixing in the host's states that it folds nearby, as a random alloy wouldn't. So the slope is divided by that which the same mixture of up to 14 of the nearest would have in the rigid bands. The Fermi level and the edges keep the array's repulsion between those states, except among nearly level ones, whose mean is taken. The optical mass is ne²/ε₀ωp², with ωp unscreened, so a measured plasma edge lies lower by about √ε∞. It has no enhancement by phonons. None of these functionals has the carriers' dynamical screening, which narrows a real doped crystal's gap, and only the hybrid has part of their exchange. The array folds host states near the conduction edge onto each other, and the dopant's self-consistent potential mixes them. The scattering potential is the root-mean-square matrix element between those that first become nearly level, about 0.00 eV from the edge and 1.11 Å⁻¹ apart, times the cell's volume. Where a second band is nearly level at the same wavevector, the mean includes the element with it too, which may be zero by symmetry. In the Born approximation the rate of scattering between them goes as its square. It isn't a mobility, and says nothing of scattering between other states. It's left out where the dopant mixes them strongly with further levels.", "known_error": "The masses missed our check against measured plasma energies: for 10 pairs of host and dopant, HSE06's median error was 32%, and the meta-GGAs' 19 to 34%. In HSE06, Mo in In₂O₃ got no mass, and counts as a miss. P in Ge was within 1%, Sn in In₂O₃ about 10% too light, C in GaAs 45% too heavy, and Nb in SrTiO₃ 65% too light. Two labs' masses for Al in ZnO themselves differ by a factor of 1.8. The rise of the absorption edge, or of the Fermi level over the valence edge, missed our check: for 10 donors in oxides and GaN, HSE06's was always above the measured one, by a median of 0.24 eV, or 82%, and the meta-GGAs' by 0.23 to 0.29 eV. It had the right order in 39 of the 41 pairs of one lab's samples that differ by over 0.05 eV. The gap's narrowing by carriers missed our check: for Si in β-Ga₂O₃ and Zn in GaAs, HSE06 gave only about 12% of that inferred from measurements, and the meta-GGAs about 5%. In our tests on F in ZnO and Al in Si, a cutoff of 620 eV with finer grids moved the meta-GGAs' change of gap, Fermi level and mass by at most 1%. For Al in 54 atoms of Si, a finer k-mesh moved HSE06's by 3%, 1% and under 1%. The array's shape matters. For 147 dopants in two shapes of cell, scaled to one concentration, r²SCAN's change of gap differed by a median of 0.012 eV (28% of it), and for one in ten by over 0.04 eV, or more than its own size. Between two shapes of cell, for 120 donors and acceptors in r²SCAN, the dopant's effect on the Fermi level differed by a median of 0.006 eV (2% of its depth), and for one in ten by over 0.04 eV (9%). Its effect on the mass differed by under 4% of the mass for nine in ten.", "HSE06, a screened hybrid": {"k_mesh": "2×2×2, shifted off Γ", "spin": "It was run without spin.", "outcome": "Each dopant gives 1 free electron to the host's conduction band, or 1.4×10²¹ cm⁻³.", "undoped_gap_eV": 2.085, "gap_change_eV": 0.007, "conduction_edge": {"shift_eV": -0.107, "weight_kept_percent": 99, "on_the_dopant_percent": 4.1, "split_between": [{"shift_eV": -0.263, "weight_percent": 32}, {"shift_eV": -0.032, "weight_percent": 67}]}, "valence_edge": {"shift_eV": -0.114, "weight_kept_percent": 96, "on_the_dopant_percent": 2.4}, "free_electrons": {"with_the_dopant": {"fermi_level_above_the_conduction_edge_eV": 0.499, "fermi_level_above_the_valence_edge_eV": 2.59, "optical_mass_in_electron_masses": 0.415, "unscreened_plasma_energy_eV": 2.13}, "undoped_in_a_uniform_background": {"gap_change_eV": -0.069, "fermi_level_above_the_conduction_edge_eV": 0.514, "optical_mass_in_electron_masses": 0.416, "unscreened_plasma_energy_eV": 2.13}, "undoped_with_rigid_bands": {"fermi_level_above_the_conduction_edge_eV": 0.499, "optical_mass_in_electron_masses": 0.426, "unscreened_plasma_energy_eV": 2.1, "states_at_the_fermi_level_per_eV_cm3": 5e+21}}, "band_at_the_fermi_surface": {"slope_over_the_undoped_band's": 1.03, "at_each_pair_of_k_points": [1.04, 1.02], "with_only_the_seven_nearest_put_down_to_the_array": 1.02, "with_the_array's_own_slowing": 1.01, "weight_kept_percent": 97, "on_the_dopant_percent": 4.2, "mostly_in_its_shell": "s", "on_the_replaced_atom_when_undoped_percent": 2.2}, "scattering_potential_for_electrons_eV_ang3": 56.0}, "r²SCAN, a meta-GGA": {"k_mesh": "6×6×6, shifted off Γ", "spin": "It was run without spin.", "outcome": "Each dopant gives 1 free electron to the host's conduction band, or 1.4×10²¹ cm⁻³.", "undoped_gap_eV": 1.807, "gap_change_eV": 0.047, "conduction_edge": {"shift_eV": -0.064, "weight_kept_percent": 99, "on_the_dopant_percent": 4.1, "split_between": [{"shift_eV": -0.201, "weight_percent": 32}, {"shift_eV": 0.002, "weight_percent": 67}]}, "valence_edge": {"shift_eV": -0.111, "weight_kept_percent": 96, "on_the_dopant_percent": 2.4}, "free_electrons": {"with_the_dopant": {"fermi_level_above_the_conduction_edge_eV": 0.477, "fermi_level_above_the_valence_edge_eV": 2.332, "optical_mass_in_electron_masses": 0.436, "unscreened_plasma_energy_eV": 2.08}, "undoped_in_a_uniform_background": {"gap_change_eV": -0.02, "fermi_level_above_the_conduction_edge_eV": 0.49, "optical_mass_in_electron_masses": 0.436, "unscreened_plasma_energy_eV": 2.08}, "undoped_with_rigid_bands": {"fermi_level_above_the_conduction_edge_eV": 0.485, "optical_mass_in_electron_masses": 0.439, "unscreened_plasma_energy_eV": 2.07, "states_at_the_fermi_level_per_eV_cm3": 5.2e+21}, "rigid_bands'_change_with_spin_orbit_coupling": {"fermi_level's_depth_eV": 0.0, "optical_mass_percent": 0}}, "band_at_the_fermi_surface": {"slope_over_the_undoped_band's": 1.01, "at_each_pair_of_k_points": [1.02, 1.0], "with_only_the_seven_nearest_put_down_to_the_array": 1.0, "with_the_array's_own_slowing": 0.99, "weight_kept_percent": 97, "on_the_dopant_percent": 4.2, "mostly_in_its_shell": "s", "on_the_replaced_atom_when_undoped_percent": 2.2}, "scattering_potential_for_electrons_eV_ang3": 49.0}, "TASK, a meta-GGA made for band gaps": {"k_mesh": "6×6×6, shifted off Γ", "spin": "It was run without spin.", "outcome": "Each dopant gives 1 free electron to the host's conduction band, or 1.4×10²¹ cm⁻³.", "undoped_gap_eV": 2.451, "gap_change_eV": -0.017, "conduction_edge": {"shift_eV": -0.133, "weight_kept_percent": 99, "on_the_dopant_percent": 4.0, "split_between": [{"shift_eV": -0.296, "weight_percent": 33}, {"shift_eV": -0.053, "weight_percent": 67}]}, "valence_edge": {"shift_eV": -0.116, "weight_kept_percent": 96, "on_the_dopant_percent": 2.2}, "free_electrons": {"with_the_dopant": {"fermi_level_above_the_conduction_edge_eV": 0.525, "fermi_level_above_the_valence_edge_eV": 2.959, "optical_mass_in_electron_masses": 0.406, "unscreened_plasma_energy_eV": 2.15}, "undoped_in_a_uniform_background": {"gap_change_eV": -0.101, "fermi_level_above_the_conduction_edge_eV": 0.542, "optical_mass_in_electron_masses": 0.407, "unscreened_plasma_energy_eV": 2.15}, "undoped_with_rigid_bands": {"fermi_level_above_the_conduction_edge_eV": 0.521, "optical_mass_in_electron_masses": 0.42, "unscreened_plasma_energy_eV": 2.12, "states_at_the_fermi_level_per_eV_cm3": 4.7e+21}}, "band_at_the_fermi_surface": {"slope_over_the_undoped_band's": 1.03, "at_each_pair_of_k_points": [1.05, 1.02], "with_only_the_seven_nearest_put_down_to_the_array": 1.03, "with_the_array's_own_slowing": 1.03, "weight_kept_percent": 96, "on_the_dopant_percent": 4.4, "mostly_in_its_shell": "s", "on_the_replaced_atom_when_undoped_percent": 2.4}, "scattering_potential_for_electrons_eV_ang3": 59.0}, "LAK, a meta-GGA made for gaps and bonding": {"k_mesh": "6×6×6, shifted off Γ", "spin": "It was run without spin.", "outcome": "Each dopant gives 1 free electron to the host's conduction band, or 1.4×10²¹ cm⁻³.", "undoped_gap_eV": 2.167, "gap_change_eV": 0.054, "conduction_edge": {"shift_eV": -0.06, "weight_kept_percent": 99, "on_the_dopant_percent": 4.1, "split_between": [{"shift_eV": -0.198, "weight_percent": 32}, {"shift_eV": 0.007, "weight_percent": 67}]}, "valence_edge": {"shift_eV": -0.114, "weight_kept_percent": 96, "on_the_dopant_percent": 2.3}, "free_electrons": {"with_the_dopant": {"fermi_level_above_the_conduction_edge_eV": 0.434, "fermi_level_above_the_valence_edge_eV": 2.655, "optical_mass_in_electron_masses": 0.458, "unscreened_plasma_energy_eV": 2.03}, "undoped_in_a_uniform_background": {"gap_change_eV": -0.01, "fermi_level_above_the_conduction_edge_eV": 0.446, "optical_mass_in_electron_masses": 0.46, "unscreened_plasma_energy_eV": 2.02}, "undoped_with_rigid_bands": {"fermi_level_above_the_conduction_edge_eV": 0.445, "optical_mass_in_electron_masses": 0.46, "unscreened_plasma_energy_eV": 2.02, "states_at_the_fermi_level_per_eV_cm3": 5.6e+21}}, "band_at_the_fermi_surface": {"slope_over_the_undoped_band's": 1.0, "at_each_pair_of_k_points": [1.01, 1.0], "with_only_the_seven_nearest_put_down_to_the_array": 1.0, "with_the_array's_own_slowing": 0.99, "weight_kept_percent": 97, "on_the_dopant_percent": 4.3, "mostly_in_its_shell": "s", "on_the_replaced_atom_when_undoped_percent": 2.2}, "scattering_potential_for_electrons_eV_ang3": 50.0}, "agreement": "The methods agree on the number of free carriers. At the undoped lattice the gap changes by no more than 0.01 eV in HSE06, and widens in r²SCAN and LAK, and narrows in TASK. Against the rigid bands', the optical mass changes by no more than 8% in HSE06, r²SCAN, TASK and LAK."}, "run_times": ["PBEsol relaxation of a doped cell in VASP, 6 runs (64 atoms): 193 to 357 s each on 8 vCPUs (AMD EPYC, Intel Xeon).", "r²SCAN relaxation of a doped cell in VASP, 2 runs (32 to 64 atoms): 256 to 333 s each on 16 vCPUs (AMD EPYC).", "r²SCAN relaxation of a doped cell in VASP (64 atoms): 831 s on 32 vCPUs (AMD EPYC).", "r²SCAN relaxation of a doped cell in VASP (32 atoms): 131 s on 8 vCPUs (Intel Xeon).", "r²SCAN bands of the doped cell in VASP, 2 runs (32 atoms): 292 to 322 s each on 8 vCPUs (Intel Xeon).", "r²SCAN stress of the doped cell in VASP, 2 runs (32 atoms): 304 to 586 s each on 8 vCPUs (AMD EPYC).", "r²SCAN stress of the undoped cell in VASP (32 atoms): 411 s on 8 vCPUs (AMD EPYC).", "r²SCAN bands of the undoped cell in VASP (32 atoms): 447 s on 8 vCPUs (Intel Xeon).", "r²SCAN bands of the undoped cell with carriers in a uniform background in VASP (32 atoms): 426 s on 8 vCPUs (Intel Xeon).", "TASK bands of the doped cell in VASP (32 atoms): 334 s on 8 vCPUs (AMD EPYC).", "TASK bands of the undoped cell in VASP (32 atoms): 368 s on 8 vCPUs (AMD EPYC).", "TASK bands of the undoped cell with carriers in a uniform background in VASP (32 atoms): 376 s on 8 vCPUs (AMD EPYC).", "LAK bands of the doped cell in VASP (32 atoms): 356 s on 8 vCPUs (AMD EPYC).", "LAK bands of the undoped cell in VASP (32 atoms): 404 s on 8 vCPUs (AMD EPYC).", "LAK bands of the undoped cell with carriers in a uniform background in VASP (32 atoms): 463 s on 8 vCPUs (Intel Xeon).", "HSE06 bands of the doped cell in VASP (32 atoms): 285 s on 16 vCPUs (Intel Xeon).", "HSE06 bands of the undoped cell in VASP (32 atoms): 469 s on 16 vCPUs (Intel Xeon).", "HSE06 bands of the undoped cell with carriers in a uniform background in VASP (32 atoms): 310 s on 16 vCPUs (Intel Xeon)."]}